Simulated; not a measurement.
{"material": "amorphous SiO₂/largely crystalline HfO₂ with an oxide layer of 75% Sn and 25% Ca", "family": "dipole layers between amorphous silica and largely crystalline hafnia", "design": {"dopant": "Ca", "codopant": "Sn", "share": 75}, "added_cations_1e14_per_cm2": {"Ca": 1.81, "Sn": 5.44}, "method": "Learned potentials made this structure. NEP89 quenched the two films, and PET-MAD relaxed them, and then, with every mass set to 25 u, melted the middle of the stack at 5000 K, held it at 3200 K for 4.5 ps, cooled it to 1400 K in 9 ps and then to 100 K, and relaxed it. r²SCAN at 500 eV (PAW, Γ point, dipole correction) then relaxed it for up to 12 steps, towards 0.12 eV/Å. Atoms tagged 0 stayed where the potentials put them, and those tagged 2 moved as one body. The undoped stacks' and crystalline oxides' values were calculated beforehand in the DFT code, with the same PAW files. A threshold shift is the vacuum step of a blank, which is the same stack with a layer of HfO₂, less this stack's.", "check_against_measurements": "This method missed its check: for six elements, differences between mean shifts were 0.32 V off, where 0.25 was allowed and predicting no change gives 0.44. That supports a large change's direction, and not its size. The other quantities are unchecked. No measured shift was compared for Ca. No measured shift was compared for Sn.", "limits": "There is no silicon channel, gate metal or fixed charge, and the layer was put at the interface by hand. The potentials have no explicit long-range electrostatics. PET-MAD's energies favour large dipoles more than r²SCAN's do, so it probably exaggerates differences between layers. The slab's free faces can set its gap. The melt's height is fixed by an assumed volume for each oxide, which the added thickness mostly repeats.", "note": "This is one small glass. Its step scatters from glass to glass by 0.6 to 1.2 V, depending on the layer, so only the mean of many is a prediction. A state's shares are as the DFT code divides it among the atoms, and another division would give other shares.", "zero_of_the_shifts": "The blank only adds HfO₂ to HfO₂, which should shift nothing, yet its vacuum step lies 0.26 ± 0.05 V from that of the stack with no layer, for an unknown cause. So the zero of these shifts is unsure by about that much, and those from the blank were mostly more negative than the measured ones. This layer's mean shift is negative from the blank and positive from the stack with no layer, so the calculation doesn't show which way it moves a threshold.", "threshold_shift_of_all_cells_V": {"mean": -0.205, "standard_error": 0.081, "cells": 120, "mean_from_the_stack_with_no_layer": 0.043}, "r2SCAN": {"vacuum_step_hafnia_less_silica_eV": -0.379, "slab_gap_eV": 2.104, "highest_filled_state_shares": {"O": 0.95, "Si": 0.0, "Hf": 0.05, "Ca": 0.0, "Sn": 0.0}, "lowest_empty_state_shares": {"O": 0.58, "Si": 0.06, "Hf": 0.01, "Ca": 0.01, "Sn": 0.34}, "threshold_shift_V": -1.479, "largest_force_left_eV_per_angstrom": 0.092, "dopants": {"Ca": {"effective_coordination_number": 5.25, "oxygen_bond_angstrom": 2.356, "share_of_its_oxygens_on_Si": 0.4, "share_of_its_oxygens_on_Hf": 0.5}, "Sn": {"effective_coordination_number": 5.14, "oxygen_bond_angstrom": 2.034, "share_of_its_oxygens_on_Si": 0.44, "share_of_its_oxygens_on_Hf": 0.48}}, "Si_O_Si_bridges": 39, "oxygens_on_one_Si": 18, "O_O_bonds": 0}, "structure_from_the_learned_potentials": {"cell_angstrom": [10.5, 10.5, 29.0], "elements": "O O Si O Si O O O O O Si Si O O O O O O O Si O O Si O O O O O Si O O O O Si O Si O Si O O Si O O O Si O O O Si O Si Si Si Si Si O O O O O O O O O Si Si Si Si O Si O Si Hf O O O Hf Hf O O O O O O Hf Hf O O O O O O O O O O O O O O O Hf Hf O O Hf Hf O O Hf Hf O O O Hf O O Hf Hf Hf O Hf O O O O O Hf O O Hf Hf O Hf O O O O Hf Hf O O Hf Hf O O Ca O O Sn Ca O Sn O O O O Sn O O O Sn Sn Sn O O", "tags": "0001001101111000001110110011010100000101011001001011111111001111100000001122122121212221211112212222221121111222212211221121211222112111121211121111111111111111111111", "positions_angstrom": [[3.497, 2.172, 6.165], [4.709, 10.22, 8.492], [0.591, 2.062, 8.526], [7.452, 2.54, 9.214], [2.102, 1.363, 6.175], [1.678, 7.81, 5.067], [0.559, 2.132, 10.144], [1.186, 1.848, 13.176], [9.574, 1.588, 8.183], [8.587, 0.314, 10.349], [6.923, 3.987, 9.646], [8.885, 5.653, 11.476], [5.896, 3.667, 10.888], [1.025, 2.388, 5.509], [9.637, 4.157, 6.258], [4.038, 8.484, 5.719], [7.383, 0.137, 8.134], [5.687, 0.768, 6.325], [4.706, 8.663, 10.487], [5.871, 2.336, 11.838], [9.742, 5.07, 12.688], [10.448, 8.305, 8.8], [4.514, 1.027, 9.482], [8.135, 4.678, 10.444], [1.365, 6.654, 7.447], [8.922, 6.267, 7.878], [8.102, 8.198, 9.73], [2.327, 7.716, 9.716], [2.509, 8.99, 5.825], [9.638, 8.978, 11.904], [2.26, 10.498, 5.3], [3.048, 1.173, 10.083], [4.19, 7.248, 8.095], [8.236, 1.189, 9.002], [9.948, 6.637, 5.532], [6.011, 10.142, 7.466], [7.526, 5.428, 5.838], [3.935, 7.468, 9.679], [5.747, 3.474, 6.239], [5.571, 7.516, 13.488], [4.978, 2.168, 6.779], [9.845, 6.454, 10.442], [7.679, 6.578, 12.166], [4.911, 2.234, 8.422], [9.001, 5.64, 6.386], [6.938, 7.808, 15.774], [5.216, 6.1, 6.199], [1.629, 1.094, 7.723], [9.158, 4.379, 16.664], [0.963, 3.523, 7.886], [5.382, 2.99, 14.75], [9.302, 7.228, 9.127], [7.645, 1.189, 13.983], [0.28, 1.144, 14.359], [0.535, 9.011, 12.744], [4.598, 6.2, 10.521], [4.219, 2.553, 15.799], [9.208, 1.513, 14.133], [6.573, 4.87, 8.292], [2.074, 9.091, 7.377], [1.633, 9.784, 11.847], [5.432, 1.132, 10.829], [2.019, 5.458, 14.607], [7.239, 1.735, 12.501], [8.388, 9.318, 10.915], [6.244, 4.941, 6.685], [4.938, 7.596, 6.727], [1.471, 7.997, 8.373], [6.199, 8.6, 6.999], [1.042, 6.544, 5.848], [1.518, 5.007, 5.564], [0.704, 3.779, 6.284], [9.79, 9.192, 19.807], [4.94, 2.949, 18.886], [6.372, 6.534, 22.118], [9.872, 4.011, 21.928], [6.291, 4.179, 19.782], [8.122, 5.418, 22.41], [8.118, 9.297, 23.864], [1.36, 2.601, 20.15], [6.372, 4.009, 21.926], [8.192, 0.071, 20.113], [2.871, 6.533, 22.12], [0.266, 9.952, 14.121], [4.621, 5.419, 22.41], [1.12, 0.171, 22.396], [8.125, 6.858, 23.93], [8.161, 5.329, 20.251], [9.871, 1.29, 22.11], [2.614, 2.389, 18.004], [6.348, 0.696, 18.101], [0.855, 1.432, 15.795], [4.537, 5.048, 20.327], [4.619, 9.298, 23.868], [4.622, 6.858, 23.933], [8.5, 10.24, 16.843], [6.369, 9.261, 21.914], [4.62, 4.044, 23.879], [9.872, 6.536, 22.108], [4.619, 1.602, 23.925], [9.872, 9.264, 21.912], [6.372, 8.008, 23.501], [6.029, 6.04, 16.395], [4.767, 0.132, 20.301], [2.871, 9.259, 21.914], [8.486, 6.453, 18.628], [10.069, 3.534, 19.908], [0.902, 10.36, 20.335], [10.147, 1.885, 18.576], [1.12, 5.418, 22.409], [9.872, 8.006, 23.495], [1.122, 4.045, 23.881], [1.121, 1.602, 23.927], [2.024, 8.624, 15.941], [2.871, 8.007, 23.501], [2.87, 1.285, 22.109], [1.158, 7.592, 13.154], [4.39, 1.426, 17.527], [9.871, 2.752, 23.508], [6.371, 2.751, 23.506], [7.33, 10.105, 14.386], [0.101, 8.927, 16.22], [8.12, 4.044, 23.882], [7.937, 8.266, 19.101], [2.87, 4.009, 21.925], [2.57, 7.728, 18.727], [5.755, 4.532, 15.116], [4.62, 0.169, 22.394], [1.116, 6.857, 23.93], [6.371, 1.286, 22.112], [8.278, 1.506, 18.073], [2.948, 3.854, 19.609], [8.121, 1.602, 23.929], [1.226, 6.383, 18.523], [10.182, 7.25, 19.612], [6.416, 5.637, 18.335], [4.32, 7.0, 16.285], [1.12, 9.297, 23.867], [3.581, 8.639, 17.337], [8.121, 0.172, 22.395], [6.659, 1.988, 15.006], [10.412, 7.161, 17.069], [6.302, 9.676, 19.743], [2.871, 2.751, 23.504], [8.354, 2.998, 16.788], [4.961, 2.742, 13.156], [3.24, 7.278, 14.307], [9.917, 4.709, 18.156], [9.403, 7.62, 14.55], [5.85, 7.42, 11.536], [1.996, 3.57, 16.01], [1.127, 5.104, 20.2], [1.651, 1.171, 11.405], [5.557, 8.684, 18.119], [4.749, 10.25, 16.166], [7.975, 2.872, 19.571], [2.48, 4.921, 17.975], [0.19, 5.982, 14.17], [8.169, 5.666, 16.611], [3.054, 10.479, 18.076], [0.247, 9.766, 18.02], [1.411, 0.928, 18.764], [6.606, 9.672, 16.51], [7.555, 8.102, 13.832], [10.231, 4.442, 15.482], [7.126, 9.084, 11.935]]}, "structure_after_r2SCAN": {"cell_angstrom": [10.5, 10.5, 29.0], "elements": "O O Si O Si O O O O O Si Si O O O O O O O Si O O Si O O O O O Si O O O O Si O Si O Si O O Si O O O Si O O O Si O Si Si Si Si Si O O O O O O O O O Si Si Si Si O Si O Si Hf O O O Hf Hf O O O O O O Hf Hf O O O O O O O O O O O O O O O Hf Hf O O Hf Hf O O Hf Hf O O O Hf O O Hf Hf Hf O Hf O O O O O Hf O O Hf Hf O Hf O O O O Hf Hf O O Hf Hf O O Ca O O Sn Ca O Sn O O O O Sn O O O Sn Sn Sn O O", "tags": "0001001101111000001110110011010100000101011001001011111111001111100000001122122121212221211112212222221121111222212211221121211222112111121211121111111111111111111111", "positions_angstrom": [[3.497, 2.172, 6.165], [4.709, 10.22, 8.492], [0.591, 2.062, 8.526], [7.461, 2.549, 9.185], [2.102, 1.363, 6.175], [1.678, 7.81, 5.067], [0.563, 2.146, 10.138], [1.164, 1.916, 13.165], [9.574, 1.588, 8.183], [8.582, 0.329, 10.341], [6.928, 3.985, 9.64], [8.88, 5.657, 11.491], [5.831, 3.66, 10.808], [1.025, 2.388, 5.509], [9.637, 4.157, 6.258], [4.038, 8.484, 5.719], [7.383, 0.137, 8.134], [5.687, 0.768, 6.325], [4.702, 8.645, 10.454], [5.829, 2.336, 11.76], [9.722, 5.173, 12.74], [10.448, 8.305, 8.8], [4.516, 1.028, 9.467], [8.12, 4.642, 10.492], [1.365, 6.654, 7.447], [8.922, 6.267, 7.878], [8.073, 8.196, 9.656], [2.316, 7.696, 9.713], [2.509, 8.99, 5.825], [9.642, 8.922, 11.747], [2.26, 10.498, 5.3], [3.066, 1.254, 10.084], [4.19, 7.248, 8.095], [8.236, 1.189, 9.002], [9.948, 6.637, 5.532], [6.011, 10.142, 7.466], [7.526, 5.428, 5.838], [3.918, 7.444, 9.674], [5.747, 3.474, 6.239], [5.555, 7.536, 13.403], [4.978, 2.168, 6.779], [9.82, 6.428, 10.414], [7.649, 6.596, 12.109], [4.911, 2.234, 8.422], [9.001, 5.64, 6.386], [6.858, 7.885, 15.655], [5.216, 6.1, 6.199], [1.629, 1.094, 7.723], [9.01, 4.422, 16.494], [0.963, 3.523, 7.886], [5.276, 2.992, 14.603], [9.298, 7.23, 9.117], [7.597, 1.263, 13.895], [0.205, 1.169, 14.274], [0.513, 9.019, 12.598], [4.576, 6.182, 10.518], [4.117, 2.59, 15.654], [9.153, 1.604, 14.086], [6.573, 4.87, 8.292], [2.074, 9.091, 7.377], [1.599, 9.83, 11.719], [5.47, 1.091, 10.779], [1.998, 5.392, 14.419], [7.232, 1.843, 12.42], [8.369, 9.314, 10.838], [6.244, 4.941, 6.685], [4.938, 7.596, 6.727], [1.471, 7.997, 8.373], [6.199, 8.6, 6.999], [1.042, 6.544, 5.848], [1.518, 5.007, 5.564], [0.704, 3.779, 6.284], [9.608, 9.231, 19.533], [4.757, 2.954, 18.714], [6.2, 6.594, 21.855], [9.7, 4.071, 21.665], [6.1, 4.191, 19.554], [7.95, 5.479, 22.147], [7.945, 9.358, 23.601], [1.194, 2.615, 19.919], [6.2, 4.07, 21.663], [8.054, 0.152, 19.836], [2.699, 6.594, 21.857], [0.166, 10.017, 13.913], [4.449, 5.48, 22.147], [0.948, 0.232, 22.133], [7.953, 6.919, 23.667], [7.931, 5.378, 20.034], [9.699, 1.351, 21.847], [2.469, 2.382, 17.809], [6.179, 0.778, 17.921], [0.786, 1.264, 15.732], [4.374, 5.105, 20.063], [4.447, 9.359, 23.605], [4.449, 6.918, 23.67], [8.335, 10.312, 16.778], [6.196, 9.322, 21.652], [4.448, 4.105, 23.616], [9.7, 6.597, 21.845], [4.447, 1.663, 23.662], [9.7, 9.325, 21.65], [6.2, 8.069, 23.238], [5.941, 6.06, 16.114], [4.58, 0.191, 20.035], [2.699, 9.32, 21.651], [8.211, 6.475, 18.469], [9.951, 3.563, 19.687], [0.701, 10.405, 20.047], [10.001, 1.931, 18.287], [0.948, 5.479, 22.146], [9.7, 8.067, 23.232], [0.95, 4.106, 23.618], [0.949, 1.663, 23.664], [2.146, 8.817, 15.577], [2.699, 8.068, 23.238], [2.698, 1.346, 21.846], [1.116, 7.638, 13.11], [4.24, 1.417, 17.365], [9.699, 2.813, 23.245], [6.199, 2.812, 23.243], [7.294, 10.178, 14.249], [0.237, 8.966, 15.877], [7.948, 4.105, 23.62], [7.701, 8.238, 19.13], [2.697, 4.07, 21.662], [2.445, 7.708, 18.414], [5.666, 4.547, 14.853], [4.447, 0.23, 22.131], [0.944, 6.918, 23.667], [6.199, 1.346, 21.849], [8.096, 1.586, 17.923], [2.795, 3.855, 19.402], [7.949, 1.663, 23.666], [1.124, 6.354, 18.177], [10.004, 7.31, 19.057], [6.242, 5.589, 18.031], [4.239, 6.995, 16.068], [0.948, 9.358, 23.604], [3.522, 8.653, 17.102], [7.949, 0.233, 22.132], [6.552, 2.003, 14.896], [10.811, 7.005, 16.338], [6.146, 9.749, 19.53], [2.699, 2.812, 23.241], [8.103, 3.117, 16.649], [4.847, 2.682, 13.029], [3.208, 7.208, 14.074], [9.726, 4.79, 17.973], [9.347, 7.769, 14.408], [5.869, 7.406, 11.468], [1.929, 3.556, 15.805], [0.964, 5.153, 19.928], [1.683, 1.239, 11.41], [5.452, 8.736, 17.908], [4.654, 10.306, 15.962], [7.844, 2.93, 19.42], [2.36, 4.88, 17.723], [0.165, 6.056, 14.286], [8.114, 5.782, 16.362], [2.898, 10.466, 17.842], [0.143, 9.682, 17.72], [1.23, 0.923, 18.449], [6.5, 9.759, 16.336], [7.522, 8.181, 13.749], [10.154, 4.364, 15.379], [7.11, 9.098, 11.85]]}, "run_times": ["melt and quench of 2 cells with the learned potential PET-MAD, 64 runs (166 atoms): 2,030 to 5,473 s each on 4 vCPUs (AMD EPYC, Intel Xeon).", "r²SCAN relaxation, 126 runs (166 atoms): 122 to 878 s each on 16 vCPUs (AMD EPYC, Intel Xeon).", "HSE06 single point, 4 runs (166 atoms): 543 to 712 s each on 16 vCPUs (AMD EPYC, Intel Xeon)."]}